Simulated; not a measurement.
{"formula": "KNpSnBr6", "space_group": "P-31c", "property": "magnetic ground state among collinear orders", "method": {"name": "r²SCAN+rVV10", "program": "dft", "known_error": "On compounds of Ce, Yb and the actinides in our tests, it told rightly whether a magnet has a net moment or is an antiferromagnet in 29 of 41, and gave moments to 30 of 43 that have no magnetic order."}, "notes": ["The moments are spins alone, and a site's is that within a sphere whose radius is about 0.4 of its atom's shortest bond.", "The values with spin–orbit coupling rest on a further run, with no atom moved and the spins started along c. All the others leave it out. A small change in an actinide's spin doesn't show that the coupling matters little.", "A partly filled 5f shell has several states in r²SCAN, and a calculation can end in one that is up to 0.1 eV per atom above the lowest, with another gap and another ranking of the magnetic orders.", "The moments on neptunium are the spins alone, without the orbital moment, which opposes the spin and is usually as large or larger. The real moments on neptunium, and their order, may be quite different, or they may vanish.", "This is the lowest state found from six collinear starts.", "r²SCAN puts the filled 5f levels of neptunium too high and the empty ones too low, so the real gap may be much wider than r²SCAN's, as it was by 1.5 to 2 eV in our tests of three dioxides."], "caution": "Some of these results are doubtful; see the notes after them.", "values": {"magnetic_order": "ferromagnetic", "kind_of_order_is_decided_in_this_method": false, "net_moment_μB_per_formula_unit": 4.0, "magnetisation_T": 0.14, "site_moments_μB": {"Np": 3.76}, "with_spin_orbit": {"sizes_of_spin_moments_μB": {"Np": 3.63}, "net_spin_moment_μB_per_formula_unit": 3.88}, "without_it_on_the_same_k_points": {"sizes_of_spin_moments_μB": {"Np": 3.76}, "net_spin_moment_μB_per_formula_unit": 4.0}}, "structure": {"cell": {"a": 7.555, "c": 13.572}, "sites": [["K", "2b", 0, 0, 0], ["Np", "2c", "1/3", "2/3", 0.25], ["Sn", "2d", "2/3", "1/3", 0.25], ["Br", "12i", 0.0076, 0.3685, 0.1266]], "relaxed_in": "r²SCAN+rVV10", "starting_structure": "a calculated one from the Alexandria database"}, "ground_state": {"method": "r²SCAN+rVV10", "program": "dft", "energy_above_hull_meV_per_atom": 62}, "notes_on_the_results": {"notes": ["The magnetic order is undecided, since the lowest states are too close to rank with confidence. One of them has opposed spins and no net moment, and the values are for another. The spins lie 7.6 Å or more apart and hardly couple, so they would be paramagnetic at all but the lowest temperatures."]}}